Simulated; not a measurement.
{"formula": "BaZn(SeO3)2", "space_group": "P2_1/c", "property": "elastic stiffness", "method": {"name": "r²SCAN, from the stresses under strains of about 1% with the atoms relaxed, at 0 K", "program": "dft", "known_error": "In our tests of r²SCAN on semiconductors and insulators without moments, the bulk modulus was typically 6% from the measured one (167 crystals), and the shear modulus 4%, mostly too high (57)."}, "notes": ["The constants are the independent ones, in Voigt's notation, with x along a and y in the plane of a and b.", "The first three moduli are a polycrystal's, as Hill's means of Reuss's and Voigt's bounds, and they give the sound speeds and the Debye temperature. The hydrostatic bulk modulus is a single crystal's, in the limit of zero pressure. The minimum conductivity is Cahill's estimate of what vibrations alone would carry in the same solid fully disordered, at high temperature, and isn't the crystal's.", "An elastically stable crystal can still have unstable vibrations.", "The remaining notes are on the crystal's structure and ground state.", "The gap in r²SCAN is typically 20 to 30% too narrow, by our tests."], "caution": "The crystal's structure or ground state is in some doubt; see the notes after the results.", "values": {"bulk_modulus_GPa": 31.4, "shear_modulus_GPa": 17.7, "young_modulus_GPa": 44.7, "poisson_ratio": 0.26, "elastically_stable": true, "elastic_constants_GPa": {"C11": 75.7, "C12": 24.2, "C13": 16.8, "C22": 37.5, "C23": 20.4, "C33": 59.4, "C44": 16.8, "C55": 23.1, "C66": 16.3, "C15": -2.9, "C25": -5.2, "C35": -1.2, "C46": -1.4}, "density_g_per_cm3": 4.61, "hydrostatic_bulk_modulus_GPa": 30.0, "bulk_modulus_bounds_GPa": [30.0, 32.8], "shear_modulus_bounds_GPa": [16.7, 18.7], "universal_anisotropy_index": 0.67, "bulk_over_shear_modulus": 1.77, "young_moduli_along_x_y_z_GPa": [59.8, 25.0, 48.0], "linear_compressibilities_along_x_y_z_per_TPa": [5.33, 19.2, 8.86], "longitudinal_sound_speed_km_per_s": 3.45, "transverse_sound_speed_km_per_s": 1.96, "mean_sound_speed_km_per_s": 2.18, "debye_temperature_K": 255, "minimum_lattice_thermal_conductivity_W_per_m_K": 0.63}, "structure": {"cell": {"a": 5.552, "b": 16.6, "c": 8.53, "beta": 123.26}, "sites": [["Ba", "4e", 0.0237, 0.2186, 0.1482], ["Zn", "4e", 0.2616, 0.0806, 0.9044], ["Se", "4e", 0.2852, 0.5661, 0.1701], ["Se", "4e", 0.4508, 0.6326, 0.8362], ["O", "4e", 0.0849, 0.6491, 0.6904], ["O", "4e", 0.1079, 0.6533, 0.1036], ["O", "4e", 0.191, 0.5298, 0.3184], ["O", "4e", 0.3667, 0.0928, 0.1638], ["O", "4e", 0.4548, 0.2179, 0.5408], ["O", "4e", 0.4563, 0.1521, 0.8225]], "relaxed_in": "r²SCAN", "starting_structure": "a calculated one from the Materials Project"}, "ground_state": {"method": "r²SCAN", "program": "dft", "energy_above_hull_meV_per_atom": 0, "magnetic_order": "none"}, "notes_on_the_results": {"notes": ["The remaining notes are on the crystal's structure and ground state.", "Learned potentials relaxed some other structures of this formula and put them higher, and DFT didn't calculate them, so one may still be lower."]}, "run_times": {"this_property": ["r²SCAN relaxation in a fixed cell for the elastic constants, 9 runs (40 atoms, 30 k-points): from 25 s (3 steps) to 55 s (7 steps) on 16 vCPUs (AMD EPYC), summing to 6.7 min."]}}